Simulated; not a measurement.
{"formula": "Ti2CoNiIr2Al2", "space_group": "P-4m2", "property": "altermagnetism and spin splitting", "method": {"name": "r²SCAN", "program": "dft", "known_error": "Its classing of a given order agreed with a second analysis for all 137 antiferromagnets in our tests, so it is as sure as the calculated order and structure."}, "notes": ["In the calculated order, spins are opposed in all of the Co–Co pairs at 4.24 Å and in none at 6.00 Å. The real crystal's pattern can be another.", "The values leave out spin–orbit coupling.", "The remaining notes are on the crystal's structure and ground state.", "r²SCAN can give a metal moments that are too large, or that the real one lacks, and can choose the wrong order."], "structure": {"cell": {"a": 4.24, "c": 6.002}, "sites": [["Ti", "2g", 0, 0.5, 0.2487], ["Co", "1a", 0, 0, 0], ["Ni", "1c", 0.5, 0.5, 0.5], ["Ir", "1b", 0.5, 0.5, 0], ["Ir", "1d", 0, 0, 0.5], ["Al", "2g", 0, 0.5, 0.7502]], "relaxed_in": "r²SCAN", "starting_structure": "a calculated one from the Open Quantum Materials Database"}, "values": {"is_altermagnet": false, "largest_spin_moment_within_a_sphere_μB": 1.5}, "ground_state": {"method": "r²SCAN", "program": "dft", "energy_above_hull_meV_per_atom": 0, "magnetic_order": "antiferromagnetic"}, "notes_on_the_results": {"notes": ["It isn't an altermagnet, since a translation takes one spin's atoms to the other's, which makes the two spins' bands the same at every k-point. None of the orders that were searched is one."]}}